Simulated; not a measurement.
{"formula": "Ce2MnScS6", "space_group": "R3", "property": "magnetic ground state among collinear orders", "method": {"name": "r²SCAN", "program": "dft", "known_error": "On compounds of Ce, Yb and the actinides in our tests, it told rightly whether a magnet has a net moment or is an antiferromagnet in 29 of 41, and gave moments to 30 of 43 that have no magnetic order. Its competing phases and elements may have used any of our builds. Put on one zero, their energies agreed within 0.13 meV per atom in nine of ten, but about one magnetic run in fifty ended in another state."}, "notes": ["The moments are spins alone, and a site's is that within a sphere whose radius is about 0.4 of its atom's shortest bond.", "A label such as Ce1 counts that element's sites, in the structure's order.", "The polarisation is averaged over about 0.1 eV.", "r²SCAN leaves the 4f electron of trivalent Ce at the Fermi level, which can make an insulator a metal. A partly filled 4f shell has several states in r²SCAN, and a calculation can end in one that is up to 0.1 eV per atom above the lowest.", "Without a U, r²SCAN can turn an insulating sulfide or selenide with moments into a metal, as r²SCAN did GaV₄S₈ in our tests, though most such metals had no gap in HSE06 either.", "r²SCAN can give a metal moments that are too large, or that the real one lacks, and can choose the wrong order.", "The moment on Ce is the spin alone, without the orbital moment, which opposes the spin and is usually larger."], "caution": "Some of these results are doubtful; see the notes after them.", "structure": {"cell": {"a": 6.777, "c": 17.693}, "sites": [["Ce", "3a", 0, 0, 0], ["Ce", "3a", 0, 0, 0.4948], ["Mn", "3a", 0, 0, 0.2046], ["Sc", "3a", 0, 0, 0.7005], ["S", "9b", 0.0517, 0.3493, 0.2739], ["S", "9b", 0.0603, 0.7135, 0.7748]], "relaxed_in": "r²SCAN", "starting_structure": "a calculated one from the Alexandria database"}, "values": {"magnetic_order": "ferromagnetic", "kind_of_order_is_decided_in_this_method": false, "net_moment_μB_per_formula_unit": 6.0, "magnetisation_T": 0.3, "site_moments_μB": {"Ce1": 0.52, "Ce2": 0.73, "Mn": 4.28, "Sc": 0.05}, "spin_polarisation_at_fermi_level_percent": 100, "whole_band_gap_of_the_insulating_spin_eV": 1.89, "list_of_orders": [{"order": "parallel spins", "energy_meV_per_magnetic_atom": 0}, {"order": "spins opposed in none of the Mn–Mn pairs at 6.78 Å, all at 7.08 Å and all of the Ce1–Ce2 pairs at 4.84 Å", "energy_meV_per_magnetic_atom": 1.6}, {"order": "spins opposed in none of the Mn–Mn pairs at 6.78 Å, all at 7.08 Å and none of the Ce1–Ce2 pairs at 4.84 Å", "energy_meV_per_magnetic_atom": 3.4}, {"order": "Ce opposed to Mn (0.3 to 0.7 μB on Ce)", "energy_meV_per_magnetic_atom": 11.1}]}, "ground_state": {"method": "r²SCAN", "program": "dft", "energy_above_hull_meV_per_atom": 90}, "notes_on_the_results": {"notes": ["By their coarse meshes of k-points, the list's energies can be several meV off.", "The magnetic order is undecided, since the lowest states are too close to rank with confidence. One of them has opposed spins and no net moment, and the values are for another.", "This is the lowest state found from 20 collinear starts. The list's distances and energies, per Ce or Mn atom, are from rougher runs with fewer k-points, on the structure relaxed from parallel spins. With the full k-points, and relaxed only where that promised a gain, the best other state lies 1.6 meV per Ce or Mn atom higher. The list leaves out further states, from +4.0 up.", "It is a half-metal, with its gap in the minority spin."]}}